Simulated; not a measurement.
{"series": "Responses to fields and strains: ZnO with n Li on cation sites and n Y on cation sites, in a cell of 48 formula units, stress-free", "what_changes": "the number n", "about": "These values are gathered from the members' own records, and the series may have further members that aren't given here. A pair of members is compared in the methods that have both. The methods disagree on it if two put it in opposite orders, each by more than any stated margin, and it's otherwise too close to tell if one is within that margin. Signs are counted likewise. A percentage is null where the mean size is within the margin. Agreement between methods doesn't show that they're right.", "quantities": [{"quantity": "the wurtzite phase's static permittivity along c", "methods_and_checks": ["DFT, for one domain at 0 K, from structures that the learned potential PET-MAD proposed. Each functional has its own relaxations. Against measurements, the static permittivity of stress-free cells in r²SCAN+rVV10 had errors of +12 to +18% (2 values) in ZnO and its alloys."], "members": [{"member": "n = 0 (Zn48O48)", "r²SCAN+rVV10": 9.52, "r²SCAN": 9.65, "PBEsol": 10.86, "LDA": 10.11, "HSE06": 9.04}, {"member": "n = 2 (Zn44Li2Y2O48)", "r²SCAN+rVV10": 10.1, "r²SCAN": 10.21, "PBEsol": 11.12, "LDA": 10.45, "HSE06": 9.71}, {"member": "n = 4 (Zn40Li4Y4O48)", "r²SCAN+rVV10": 11.99, "r²SCAN": 12.5, "PBEsol": 12.71, "LDA": 11.83}, {"member": "n = 8 (Zn32Li8Y8O48)", "r²SCAN+rVV10": 12.67, "r²SCAN": 12.93, "PBEsol": 13.84, "LDA": 12.88, "HSE06": 12.93}, {"member": "n = 12 (Zn24Li12Y12O48)", "note": "No value in r²SCAN+rVV10. It had 1 of its 24 columns turn over."}], "agreement": {"margin": 0.05, "all methods": {"on_each_member's_sign": {"agree": 4, "disagree": 0}, "on_each_pair's_order": {"agree": 6, "disagree": 0}}, "r²SCAN against r²SCAN+rVV10": {"on_each_member's_sign": {"agree": 4, "disagree": 0}, "on_each_pair's_order": {"agree": 6, "disagree": 0}, "mean_difference": 0.253, "mean_absolute_difference_as_percent_of_the_mean_size": 2.3, "mean_absolute_difference_in_changes_between_members_as_percent_of_their_mean_size": 11.7}, "PBEsol against r²SCAN+rVV10": {"on_each_member's_sign": {"agree": 4, "disagree": 0}, "on_each_pair's_order": {"agree": 6, "disagree": 0}, "mean_difference": 1.06, "mean_absolute_difference_as_percent_of_the_mean_size": 9.6, "mean_absolute_difference_in_changes_between_members_as_percent_of_their_mean_size": 17.7}, "LDA against r²SCAN+rVV10": {"on_each_member's_sign": {"agree": 4, "disagree": 0}, "on_each_pair's_order": {"agree": 6, "disagree": 0}, "mean_difference": 0.248, "mean_absolute_difference_as_percent_of_the_mean_size": 3.0, "mean_absolute_difference_in_changes_between_members_as_percent_of_their_mean_size": 21.1}, "HSE06 against r²SCAN+rVV10": {"on_each_member's_sign": {"agree": 3, "disagree": 0}, "on_each_pair's_order": {"agree": 3, "disagree": 0}, "mean_difference": -0.203, "mean_absolute_difference_as_percent_of_the_mean_size": 3.5, "mean_absolute_difference_in_changes_between_members_as_percent_of_their_mean_size": 23.5}}}, {"quantity": "the wurtzite phase's e33, in C/m²", "methods_and_checks": ["DFT, for one domain at 0 K, from structures that the learned potential PET-MAD proposed. Each functional has its own relaxations. Against measurements, the constants e of stress-free cells in r²SCAN+rVV10 had errors of +9 to +43% (3 values) in ZnO and its alloys."], "members": [{"member": "n = 0 (Zn48O48)", "r²SCAN+rVV10": 1.33, "r²SCAN": 1.26, "PBEsol": 1.25, "LDA": 1.32, "HSE06": 1.16}, {"member": "n = 2 (Zn44Li2Y2O48)", "r²SCAN+rVV10": 1.59, "r²SCAN": 1.5, "PBEsol": 1.46, "LDA": 1.55, "HSE06": 1.38}, {"member": "n = 4 (Zn40Li4Y4O48)", "r²SCAN+rVV10": 1.69, "r²SCAN": 1.61, "PBEsol": 1.52, "LDA": 1.61}, {"member": "n = 8 (Zn32Li8Y8O48)", "r²SCAN+rVV10": 1.67, "r²SCAN": 1.6, "PBEsol": 1.59, "LDA": 1.6, "HSE06": 1.53}, {"member": "n = 12 (Zn24Li12Y12O48)", "note": "No value in r²SCAN+rVV10. It had 1 of its 24 columns turn over."}], "agreement": {"margin": 0.015, "all methods": {"on_each_member's_sign": {"agree": 4, "disagree": 0}, "on_each_pair's_order": {"agree": 5, "disagree": 1}}, "r²SCAN against r²SCAN+rVV10": {"on_each_member's_sign": {"agree": 4, "disagree": 0}, "on_each_pair's_order": {"agree": 5, "disagree": 0, "too_close_to_tell": 1}, "mean_difference": -0.0775, "mean_absolute_difference_as_percent_of_the_mean_size": 4.9, "mean_absolute_difference_in_changes_between_members_as_percent_of_their_mean_size": 6.0}, "PBEsol against r²SCAN+rVV10": {"on_each_member's_sign": {"agree": 4, "disagree": 0}, "on_each_pair's_order": {"agree": 5, "disagree": 1}, "mean_difference": -0.115, "mean_absolute_difference_as_percent_of_the_mean_size": 7.3, "mean_absolute_difference_in_changes_between_members_as_percent_of_their_mean_size": 27.6}, "LDA against r²SCAN+rVV10": {"on_each_member's_sign": {"agree": 4, "disagree": 0}, "on_each_pair's_order": {"agree": 5, "disagree": 0, "too_close_to_tell": 1}, "mean_difference": -0.05, "mean_absolute_difference_as_percent_of_the_mean_size": 3.2, "mean_absolute_difference_in_changes_between_members_as_percent_of_their_mean_size": 20.7}, "HSE06 against r²SCAN+rVV10": {"on_each_member's_sign": {"agree": 3, "disagree": 0}, "on_each_pair's_order": {"agree": 3, "disagree": 0}, "mean_difference": -0.173, "mean_absolute_difference_as_percent_of_the_mean_size": 11.3, "mean_absolute_difference_in_changes_between_members_as_percent_of_their_mean_size": 20.6}}}, {"quantity": "the wurtzite phase's d33 with its plane clamped, in pm/V", "methods_and_checks": ["DFT, for one domain at 0 K, from structures that the learned potential PET-MAD proposed. Each functional has its own relaxations. Against measurements, the constants d of stress-free cells in r²SCAN+rVV10 had errors of +71 to +122% (2 values) in ZnO and its alloys."], "members": [{"member": "n = 0 (Zn48O48)", "r²SCAN+rVV10": 5.95, "r²SCAN": 5.71, "PBEsol": 5.75, "LDA": 5.51, "HSE06": 5.3}, {"member": "n = 2 (Zn44Li2Y2O48)", "r²SCAN+rVV10": 8.47, "r²SCAN": 8.02, "PBEsol": 7.92, "LDA": 7.68, "HSE06": 7.37}, {"member": "n = 4 (Zn40Li4Y4O48)", "r²SCAN+rVV10": 10.54, "r²SCAN": 10.15, "PBEsol": 9.81, "LDA": 9.27}, {"member": "n = 8 (Zn32Li8Y8O48)", "r²SCAN+rVV10": 10.87, "r²SCAN": 10.56, "PBEsol": 10.72, "LDA": 9.63, "HSE06": 10.57}, {"member": "n = 12 (Zn24Li12Y12O48)", "note": "No value in r²SCAN+rVV10. It had 1 of its 24 columns turn over."}], "agreement": {"margin": 0.05, "all methods": {"on_each_member's_sign": {"agree": 4, "disagree": 0}, "on_each_pair's_order": {"agree": 6, "disagree": 0}}, "r²SCAN against r²SCAN+rVV10": {"on_each_member's_sign": {"agree": 4, "disagree": 0}, "on_each_pair's_order": {"agree": 6, "disagree": 0}, "mean_difference": -0.347, "mean_absolute_difference_as_percent_of_the_mean_size": 3.9, "mean_absolute_difference_in_changes_between_members_as_percent_of_their_mean_size": 4.2}, "PBEsol against r²SCAN+rVV10": {"on_each_member's_sign": {"agree": 4, "disagree": 0}, "on_each_pair's_order": {"agree": 6, "disagree": 0}, "mean_difference": -0.407, "mean_absolute_difference_as_percent_of_the_mean_size": 4.5, "mean_absolute_difference_in_changes_between_members_as_percent_of_their_mean_size": 12.4}, "LDA against r²SCAN+rVV10": {"on_each_member's_sign": {"agree": 4, "disagree": 0}, "on_each_pair's_order": {"agree": 6, "disagree": 0}, "mean_difference": -0.935, "mean_absolute_difference_as_percent_of_the_mean_size": 10.4, "mean_absolute_difference_in_changes_between_members_as_percent_of_their_mean_size": 17.5}, "HSE06 against r²SCAN+rVV10": {"on_each_member's_sign": {"agree": 3, "disagree": 0}, "on_each_pair's_order": {"agree": 3, "disagree": 0}, "mean_difference": -0.683, "mean_absolute_difference_as_percent_of_the_mean_size": 8.1, "mean_absolute_difference_in_changes_between_members_as_percent_of_their_mean_size": 16.3}}}, {"quantity": "the wurtzite phase's thickness coupling kt², in %", "methods_and_checks": ["DFT, for one domain at 0 K, from structures that the learned potential PET-MAD proposed. Each functional has its own relaxations. This quantity wasn't checked against measurements in ZnO."], "members": [{"member": "n = 0 (Zn48O48)", "r²SCAN+rVV10": 8.6, "r²SCAN": 7.8, "PBEsol": 6.9, "LDA": 7.5, "HSE06": 7.1}, {"member": "n = 2 (Zn44Li2Y2O48)", "r²SCAN+rVV10": 13.1, "r²SCAN": 11.8, "PBEsol": 10.5, "LDA": 11.4, "HSE06": 10.6}, {"member": "n = 4 (Zn40Li4Y4O48)", "r²SCAN+rVV10": 14.4, "r²SCAN": 12.9, "PBEsol": 11.7, "LDA": 12.4}, {"member": "n = 8 (Zn32Li8Y8O48)", "r²SCAN+rVV10": 14.0, "r²SCAN": 12.9, "PBEsol": 12.2, "LDA": 11.9, "HSE06": 12.4}, {"member": "n = 12 (Zn24Li12Y12O48)", "note": "No value in r²SCAN+rVV10. It had 1 of its 24 columns turn over."}], "agreement": {"margin": 0.15, "all methods": {"on_each_member's_sign": {"agree": 4, "disagree": 0}, "on_each_pair's_order": {"agree": 5, "disagree": 1}}, "r²SCAN against r²SCAN+rVV10": {"on_each_member's_sign": {"agree": 4, "disagree": 0}, "on_each_pair's_order": {"agree": 5, "disagree": 0, "too_close_to_tell": 1}, "mean_difference": -1.17, "mean_absolute_difference_as_percent_of_the_mean_size": 9.4, "mean_absolute_difference_in_changes_between_members_as_percent_of_their_mean_size": 12.6}, "PBEsol against r²SCAN+rVV10": {"on_each_member's_sign": {"agree": 4, "disagree": 0}, "on_each_pair's_order": {"agree": 5, "disagree": 1}, "mean_difference": -2.2, "mean_absolute_difference_as_percent_of_the_mean_size": 17.6, "mean_absolute_difference_in_changes_between_members_as_percent_of_their_mean_size": 20.8}, "LDA against r²SCAN+rVV10": {"on_each_member's_sign": {"agree": 4, "disagree": 0}, "on_each_pair's_order": {"agree": 6, "disagree": 0}, "mean_difference": -1.72, "mean_absolute_difference_as_percent_of_the_mean_size": 13.8, "mean_absolute_difference_in_changes_between_members_as_percent_of_their_mean_size": 18.0}, "HSE06 against r²SCAN+rVV10": {"on_each_member's_sign": {"agree": 3, "disagree": 0}, "on_each_pair's_order": {"agree": 3, "disagree": 0}, "mean_difference": -1.87, "mean_absolute_difference_as_percent_of_the_mean_size": 15.7, "mean_absolute_difference_in_changes_between_members_as_percent_of_their_mean_size": 18.5}}}, {"quantity": "the wurtzite phase's C33, in GPa", "methods_and_checks": ["DFT, for one domain at 0 K, from structures that the learned potential PET-MAD proposed. Each functional has its own relaxations. Against measurements, the stiffness of stress-free cells in r²SCAN+rVV10 had errors of −19 to +14% (5 values) in ZnO and its alloys."], "members": [{"member": "n = 0 (Zn48O48)", "r²SCAN+rVV10": 223.0, "r²SCAN": 221.0, "PBEsol": 217.0, "LDA": 239.0, "HSE06": 219.0}, {"member": "n = 2 (Zn44Li2Y2O48)", "r²SCAN+rVV10": 187.0, "r²SCAN": 187.0, "PBEsol": 184.0, "LDA": 201.0, "HSE06": 187.0}, {"member": "n = 4 (Zn40Li4Y4O48)", "r²SCAN+rVV10": 161.0, "r²SCAN": 158.0, "PBEsol": 155.0, "LDA": 173.0}, {"member": "n = 8 (Zn32Li8Y8O48)", "r²SCAN+rVV10": 154.0, "r²SCAN": 152.0, "PBEsol": 149.0, "LDA": 166.0, "HSE06": 145.0}, {"member": "n = 12 (Zn24Li12Y12O48)", "note": "No value in r²SCAN+rVV10. It had 1 of its 24 columns turn over."}], "agreement": {"margin": 1.5, "all methods": {"on_each_member's_sign": {"agree": 4, "disagree": 0}, "on_each_pair's_order": {"agree": 6, "disagree": 0}}, "r²SCAN against r²SCAN+rVV10": {"on_each_member's_sign": {"agree": 4, "disagree": 0}, "on_each_pair's_order": {"agree": 6, "disagree": 0}, "mean_difference": -1.75, "mean_absolute_difference_as_percent_of_the_mean_size": 1.0, "mean_absolute_difference_in_changes_between_members_as_percent_of_their_mean_size": 3.9}, "PBEsol against r²SCAN+rVV10": {"on_each_member's_sign": {"agree": 4, "disagree": 0}, "on_each_pair's_order": {"agree": 6, "disagree": 0}, "mean_difference": -5.0, "mean_absolute_difference_as_percent_of_the_mean_size": 2.8, "mean_absolute_difference_in_changes_between_members_as_percent_of_their_mean_size": 4.3}, "LDA against r²SCAN+rVV10": {"on_each_member's_sign": {"agree": 4, "disagree": 0}, "on_each_pair's_order": {"agree": 6, "disagree": 0}, "mean_difference": 13.5, "mean_absolute_difference_as_percent_of_the_mean_size": 7.4, "mean_absolute_difference_in_changes_between_members_as_percent_of_their_mean_size": 6.0}, "HSE06 against r²SCAN+rVV10": {"on_each_member's_sign": {"agree": 3, "disagree": 0}, "on_each_pair's_order": {"agree": 3, "disagree": 0}, "mean_difference": -4.33, "mean_absolute_difference_as_percent_of_the_mean_size": 2.3, "mean_absolute_difference_in_changes_between_members_as_percent_of_their_mean_size": 13.0}}}]}